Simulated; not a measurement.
{"formula": "TaV5S2", "space_group": "Immm", "property": "orbital make-up of the electronic states", "method": {"name": "r²SCAN, with Löwdin's projections of the states", "program": "our DFT code", "known_error": "In our tests on 61 crystals, our DFT code and VASP agreed within 0.05 eV on a centre and 1 point on a share nine times in ten, but another choice of orbitals often changes a share by 10 to 60% of itself, and typically moves a centre by 0.1 eV, or by 0.3 for an early metal's d and 0.7 for a metal's p."}, "notes": ["Our DFT code projects the states on free atoms' orbitals, made orthogonal by Löwdin's method, and our own script averages over energy, so counts and shares are approximate.", "A shell's centre is the mean energy of the middle 80% of its filled states, over all its element's atoms, and its marks are the means around their 10% and 90% points. Its count includes its share of the bonds, so a formally empty shell has one too.", "Energies are from the Fermi level, and states are counted down to −17 eV. A shell may have gaps between its marks, so its centre is a mean and needn't be a level. Weight in a distant band can pull a mark far out, and the centre too.", "Densities of states are of both spins, and are converged to about 5%, except beside narrow peaks and in dips. Those at the Fermi level are averaged over about 0.1 eV, so beside a steep edge they take in its tail.", "The rest of the states lies in shells that aren't named, such as most elements' outer s, or in no orbital, as between the atoms. Most metals' empty p shells aren't projected on, so their neighbours' counts and shares take in part of that weight.", "These states are calculated without spin–orbit coupling, which would split Ta 5d."], "caution": "The crystal's structure or ground state is in some doubt; see the notes after the results.", "structure": {"cell": {"a": 3.119, "b": 6.133, "c": 11.557}, "sites": [["Ta", "2a", 0, 0, 0], ["V", "2d", 0.5, 0, 0.5], ["V", "8l", 0, 0.2478, 0.3648], ["S", "4j", 0.5, 0, 0.2873]], "relaxed_in": "r²SCAN", "starting_structure": "a calculated one from the Alexandria database"}, "values": {"filled_shells": {"Ta 5d": {"electrons_per_atom": 4.0, "centre_eV": -1.85, "lower_mark_eV": -3.4, "upper_mark_eV": -0.7}, "V 3d": {"electrons_per_atom": 4.0, "centre_eV": -1.69, "lower_mark_eV": -5.3, "upper_mark_eV": -0.3}, "S 3p": {"electrons_per_atom": 4.4, "centre_eV": -6.21, "lower_mark_eV": -7.6, "upper_mark_eV": -3.8}}, "states_at_the_fermi_level_per_eV_per_atom": 0.72, "mean_states_per_eV_per_atom_in_ranges_from_the_fermi_level": {"−1.5 to 0 eV": 1.1, "−0.3 to 0 eV": 0.85, "0 to 0.3 eV": 0.65, "0 to 1.5 eV": 0.73}, "shares_at_the_fermi_level_percent": {"V 3d": 82, "Ta 5d": 7, "S 3p": 2, "the rest": 9}, "states_at_the_fermi_level_per_eV_per_atom_of_its_element": {"Ta 5d": 0.42, "V 3d": 0.94, "S 3p": 0.044}}, "ground_state": {"method": "r²SCAN", "program": "our DFT code", "energy_above_hull_meV_per_atom": 146, "magnetic_order": "antiferromagnetic", "kind_of_order_is_decided_in_this_method": false}, "notes_on_the_results": {"notes": ["Within 1.5 eV of the Fermi level the density of states, per eV and atom and averaged over about 0.1 eV, is highest (1.25) at −0.70 eV. It stays above half of that from −2.28 to +0.23 eV, which reaches beyond those 1.5 eV. Within 1.5 eV of the Fermi level it is lowest (0.50) at +0.35 eV.", "The remaining notes are on the crystal's structure and ground state.", "The magnetic order is undecided, since the lowest states are too close to rank with confidence. DFT often gives a metal weak moments that the real one lacks, so this one's may not be real."]}, "run_times": {"this_property": ["Our DFT code, r²SCAN single point with density of states (8 atoms, 12×12×12 k-mesh, 22×22×22 k-mesh for the density of states, spin-polarised): 3.6 min on 16 vCPUs (AMD EPYC)."]}}